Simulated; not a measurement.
{"subject": "2H-WSe₂ with S on 6.25% of the Se sites (2.0×10²¹ cm⁻³)", "series": ["Dopants on 6.25% of the Se sites of 2H-WSe₂ (2.0×10²¹ cm⁻³)", "S on Se in 2H-WSe₂"], "host": {"name": "2H-WSe₂", "space_group": "P6_3/mmc", "conventional_vectors_ang": {"a": [3.3, 0.0, 0.0], "b": [-1.65, 2.858, 0.0], "c": [0.0, 0.0, 13.151]}, "about": "Its lattice was relaxed beforehand in our DFT code, with r²SCAN+rVV10. It's the bulk layered crystal, and not a monolayer. Where the cell has several layers, only one holds a dopant.", "conduction_edge_at": "0.54 of the way from Γ to K", "valence_edge_at": "Γ"}, "cell": {"about": "One neutral dopant in a periodic cell with the undoped lattice, so the dopants form an ordered array, all of them substitutional, with no pairs, clusters or compensating defects. It doesn't show whether so much can be dissolved, or how much of it would be active in a real sample. In particular, one neutral dopant can't form a negative DX centre by taking another's electron.", "formula": "W8Se15S", "nearest_dopants_apart_ang": 6.6, "vectors_ang": [[6.6, 0.0, 0.0], [3.3, 5.716, 0.0], [0.0, 0.0, 13.151]]}, "structure": {"method": "r²SCAN+rVV10 in VASP 6.6.1 (our patched build), on a k-mesh of 4×4×4, shifted off Γ, with our own optimiser. PBEsol first relaxed 6 starts with no symmetry in a cell of 72 atoms: the dopant on its site, with its neighbours moved out or in, with a bond broken in either of two ways, and shaken. r²SCAN+rVV10 then relaxed the lowest few there, each with the symmetry that it nearly had, and the best once more with no symmetry and a bond stretched. The lowest, and up to three others that might be lower at this concentration, were then relaxed in this cell. A form with less symmetry is taken only if it's lower by about 0.03 eV. In r²SCAN+rVV10, a dopant whose valence differs from the replaced atom's began with a moment, and unless one is given lost it, or was lower without it. A hybrid's own relaxation, which wasn't run, might trap a carrier that this leaves free.", "site": "Se site, beside 3 W", "point_group": "3m", "keeps_the_site's_symmetry": true, "dopant's_move_ang": 0.15, "bonds_ang": ["W 2.415", "W 2.415", "W 2.415"], "the_replaced_atom's_bonds_ang": ["W 2.533", "W 2.533", "W 2.533"], "atoms_near_the_dopant_ang": ["S 0.000 0.000 0.000", "W -1.633 -0.943 1.509", "W 0.000 1.886 1.509", "W 1.633 -0.943 1.509", "Se 0.000 0.000 3.207"]}, "lattice_strain": {"method": "r²SCAN+rVV10 in VASP 6.6.1 (our patched build): the doped cell's stress, less the undoped cell's and corrected for the plane waves' cutoff and the forces left on its atoms, over the host's stiffness. This is the strain that would free the cell, to first order, averaged over the dopant's orientations. It includes the free carriers' own effect. The bands below are at the undoped lattice, and the gap's further change is the undoped host's under this strain, in r²SCAN+rVV10.", "known_error": "Against measured lattices, for 17 dopants in Si, Ge, diamond, GaAs, GaSb and two oxides, the median error in the strain over the dopants' density was 0.25 Å³, or 9%, with every sign right, which passed our check. In those oxides, Nb's in SrTiO₃ was 1% too large, and Sn's in In₂O₃ 37% too small. It has no layered host.", "mean_linear_strain_percent": -0.241, "by_axis_percent": {"across c": -0.266, "along c": -0.191}, "linear_strain_over_the_dopants'_density_ang3": -1.2, "gap's_further_change_eV": -0.007}, "bands": {"method": "Each method is a self-consistent run in VASP 6.6.1 (our patched build) on the structure above, with a Gaussian smearing of 0.08 eV and no spin–orbit coupling. Our own script unfolds its orbitals by projecting them on the host's Bloch states. A doped cell's band edge is where most of the weight of the host's edge state has gone, so the dopant's own states may lie in the gap beyond it. Where the dopant splits degenerate states, an edge or valley is the mean of those that fold onto one k-point of the cell. Changes are from the same cell with no dopant, and an edge's own shift is against the mean potential at the cores of the host's atoms beyond the dopant's neighbours. A share on an atom is that of the weight within all the atoms' spheres. Carriers count as free where over half of their orbital (or 35%, if that gives a whole number of them) lies on the host's few states nearest the edge, or nearly all on its nearest dozen, and the edge itself holds some. Two filled orbitals that share one such state evenly count as one. The plane waves reach 330 eV, with the PAW files S_GW, Se_GW and W_sv. The array folds host states near the conduction edge onto each other, and the dopant's self-consistent potential mixes them. The scattering potential is the root-mean-square matrix element between those that first become nearly level, about 0.03 eV from the edge and 1.10 Å⁻¹ apart, times the cell's volume. Where a second band is nearly level at the same wavevector, the mean includes the element with it too, which may be zero by symmetry. In the Born approximation the rate of scattering between them goes as its square. It isn't a mobility, and says nothing of scattering between other states. It's left out where the dopant mixes them strongly with further levels.", "known_error": "For 11 isovalent dopants in tetrahedral hosts and In₂O₃, HSE06's change of gap, with the lattice free, always had the measured sign, and a median error of 0.02 eV, or 18% (15 to 34% in the meta-GGAs). It missed our check on the differences between one host's dopants. In our tests on F in ZnO and Al in Si, a cutoff of 620 eV with finer grids moved the meta-GGAs' change of gap, Fermi level and mass by at most 1%. For Al in 54 atoms of Si, a finer k-mesh moved HSE06's by 3%, 1% and under 1%. The array's shape matters. For 147 dopants in two shapes of cell, scaled to one concentration, r²SCAN's change of gap differed by a median of 0.012 eV (28% of it), and for one in ten by over 0.04 eV, or more than its own size.", "HSE06, a screened hybrid": {"k_mesh": "3×3×3, through Γ", "spin": "It was run without spin.", "outcome": "It gives no free carriers.", "undoped_gap_eV": 1.496, "gap_change_eV": 0.005, "conduction_edge": {"shift_eV": 0.019, "weight_kept_percent": 97, "on_the_dopant_percent": 1.3}, "valence_edge": {"shift_eV": 0.015, "weight_kept_percent": 100, "on_the_dopant_percent": 2.4}, "gap_between_the_cell's_filled_and_empty_bands_at_the_k_points_run_eV": 1.5, "next_valleys": [{"band": "conduction", "at": "0.25 of the way from K to H", "from_the_edge_when_undoped_eV": 0.259, "change_eV": -0.04}, {"band": "valence", "at": "K", "from_the_edge_when_undoped_eV": 0.192, "change_eV": 0.038}], "conduction_band_at_the_level_that_one_electron_for_each_dopant_would_reach": {"slope_over_the_undoped_band's": 0.98, "at_each_pair_of_k_points": [0.98, 0.98, 0.98, 0.98], "with_only_the_seven_nearest_put_down_to_the_array": 0.98, "with_the_array's_own_slowing": 0.97, "weight_kept_percent": 94, "on_the_dopant_percent": 1.6, "mostly_in_its_shell": "p", "on_the_replaced_atom_when_undoped_percent": 2.3}, "scattering_potential_for_electrons_eV_ang3": 3.0}, "r²SCAN, a meta-GGA": {"k_mesh": "6×6×6, shifted off Γ", "spin": "It was run without spin.", "outcome": "It gives no free carriers.", "undoped_gap_eV": 1.136, "gap_change_eV": -0.001, "conduction_edge": {"shift_eV": 0.016, "weight_kept_percent": 97, "on_the_dopant_percent": 1.4}, "valence_edge": {"shift_eV": 0.016, "weight_kept_percent": 100, "on_the_dopant_percent": 2.4}, "gap_between_the_cell's_filled_and_empty_bands_at_the_k_points_run_eV": 1.134, "next_valleys": [{"band": "conduction", "at": "0.25 of the way from K to H", "from_the_edge_when_undoped_eV": 0.255, "change_eV": -0.037}, {"band": "valence", "at": "K", "from_the_edge_when_undoped_eV": 0.225, "change_eV": 0.039}], "conduction_band_at_the_level_that_one_electron_for_each_dopant_would_reach": {"slope_over_the_undoped_band's": 0.98, "at_each_pair_of_k_points": [0.98, 0.97, 0.97, 0.97], "with_only_the_seven_nearest_put_down_to_the_array": 0.97, "with_the_array's_own_slowing": 0.97, "weight_kept_percent": 95, "on_the_dopant_percent": 1.7, "mostly_in_its_shell": "p", "on_the_replaced_atom_when_undoped_percent": 2.3}, "scattering_potential_for_electrons_eV_ang3": 3.0}, "TASK, a meta-GGA made for band gaps": {"k_mesh": "6×6×6, shifted off Γ", "spin": "It was run without spin.", "outcome": "It gives no free carriers.", "undoped_gap_eV": 1.395, "conduction_edge": {"note": "It isn't well defined, since the dopant spreads its weight over levels that lie well apart.", "split_between": [{"shift_eV": -0.018, "weight_percent": 37}, {"shift_eV": 0.031, "weight_percent": 50}, {"shift_eV": 0.086, "weight_percent": 12}]}, "valence_edge": {"shift_eV": 0.016, "weight_kept_percent": 100, "on_the_dopant_percent": 2.4}, "gap_between_the_cell's_filled_and_empty_bands_at_the_k_points_run_eV": 1.338, "next_valleys": [{"band": "conduction", "at": "0.25 of the way from K to H", "from_the_edge_when_undoped_eV": 0.096, "change_eV": null}, {"band": "valence", "at": "K", "from_the_edge_when_undoped_eV": 0.222, "change_eV": 0.04}], "conduction_band_at_the_level_that_one_electron_for_each_dopant_would_reach": {"slope_over_the_undoped_band's": 0.99, "at_each_pair_of_k_points": [1.05, 0.97, 0.97, 0.97], "with_only_the_seven_nearest_put_down_to_the_array": 0.98, "with_the_array's_own_slowing": 0.96, "weight_kept_percent": 89, "on_the_dopant_percent": 2.2, "mostly_in_its_shell": "p", "on_the_replaced_atom_when_undoped_percent": 2.3}}, "LAK, a meta-GGA made for gaps and bonding": {"k_mesh": "6×6×6, shifted off Γ", "spin": "It was run without spin.", "outcome": "It gives no free carriers.", "undoped_gap_eV": 1.201, "gap_change_eV": -0.003, "conduction_edge": {"shift_eV": 0.013, "weight_kept_percent": 97, "on_the_dopant_percent": 1.4}, "valence_edge": {"shift_eV": 0.016, "weight_kept_percent": 100, "on_the_dopant_percent": 2.3}, "gap_between_the_cell's_filled_and_empty_bands_at_the_k_points_run_eV": 1.197, "next_valleys": [{"band": "conduction", "at": "0.25 of the way from K to H", "from_the_edge_when_undoped_eV": 0.263, "change_eV": -0.039}, {"band": "valence", "at": "K", "from_the_edge_when_undoped_eV": 0.223, "change_eV": 0.04}], "conduction_band_at_the_level_that_one_electron_for_each_dopant_would_reach": {"slope_over_the_undoped_band's": 0.97, "at_each_pair_of_k_points": [0.98, 0.97, 0.97, 0.97], "with_only_the_seven_nearest_put_down_to_the_array": 0.97, "with_the_array's_own_slowing": 0.97, "weight_kept_percent": 96, "on_the_dopant_percent": 1.8, "mostly_in_its_shell": "p", "on_the_replaced_atom_when_undoped_percent": 2.3}, "scattering_potential_for_electrons_eV_ang3": 2.0}, "agreement": "The methods agree on the number of free carriers. At the undoped lattice the gap changes by no more than 0.01 eV in HSE06, r²SCAN and LAK."}, "run_times": ["PBEsol relaxation of a doped cell in VASP, 6 runs (72 atoms): 463 to 1,606 s each on 8 vCPUs (AMD EPYC, Intel Xeon).", "r²SCAN+rVV10 relaxation of a doped cell in VASP, 2 runs (72 atoms): 965 to 1,804 s each on 32 vCPUs (AMD EPYC, Intel Xeon).", "r²SCAN+rVV10 relaxation of a doped cell in VASP (24 atoms): 664 s on 8 vCPUs (AMD EPYC).", "r²SCAN+rVV10 stress of the doped cell in VASP (24 atoms): 348 s on 16 vCPUs (AMD EPYC).", "r²SCAN+rVV10 stress of the undoped cell in VASP (24 atoms): 367 s on 16 vCPUs (Intel Xeon).", "r²SCAN bands of the doped cell in VASP (24 atoms): 465 s on 16 vCPUs (Intel Xeon).", "r²SCAN bands of the undoped cell in VASP (24 atoms): 156 s on 32 vCPUs (AMD EPYC).", "TASK bands of the doped cell in VASP (24 atoms): 463 s on 16 vCPUs (AMD EPYC).", "TASK bands of the undoped cell in VASP (24 atoms): 168 s on 32 vCPUs (AMD EPYC).", "LAK bands of the doped cell in VASP (24 atoms): 308 s on 16 vCPUs (AMD EPYC).", "LAK bands of the undoped cell in VASP (24 atoms): 246 s on 32 vCPUs (AMD EPYC).", "HSE06 bands of the doped cell in VASP (24 atoms): 2,227 s on 32 vCPUs (AMD EPYC).", "HSE06 bands of the undoped cell in VASP (24 atoms): 2,028 s on 32 vCPUs (AMD EPYC)."]}